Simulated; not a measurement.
{"formula": "Cu2CdSnTe4", "space_group": "I-42m", "property": "point defect", "of": {"defect": "Sn on Cu's site"}, "method": {"name": "r²SCAN+rVV10 supercell at one k-point, searched from several starting structures in PBEsol, corrected for its size, and set against HSE06's band edges", "program": "VASP 6.6.1, with our DFT code for the band edges and the permittivity, and pydefect 0.10.1 for the correction", "known_error": "This sort of defect wasn't checked systematically, but donors' levels deeper than 0.1 eV were 0.4 eV from measured ones on average, and anion vacancies' 0.6 eV; formation energies were 0.5 eV off for Schottky and Frenkel pairs, nearly all in halides, and a like calculation of neutral oxygen vacancies was 0.8 eV off."}, "notes": ["The remaining notes are on the crystal's structure and ground state.", "r²SCAN+rVV10 puts Cu's and Ag's filled d levels too high, so such a compound's gap is typically 0.6 to 1.1 eV too narrow, and can close.", "With spin–orbit coupling a gap in r²SCAN+rVV10 is usually too narrow, so it needn't be nearer the real one than the gap without."], "caution": "Some of these results are doubtful; see the notes after them.", "structure": {"cell": {"a": 6.218, "c": 12.299}, "sites": [["Cu", "4d", 0, 0.5, 0.25], ["Cd", "2a", 0, 0, 0], ["Sn", "2b", 0, 0, 0.5], ["Te", "8i", 0.2479, 0.2479, 0.358]], "relaxed_in": "r²SCAN+rVV10", "starting_structure": "a calculated one from the Materials Project"}, "values": {"host_band_gap_eV": 0.71, "stable_charges": [2, 1, 0], "further_charges_may_be_stable": true, "transition_levels": [{"charges": "+2/+1", "above_valence_band_eV": 0.03, "below_conduction_band_eV": 0.67}, {"charges": "+1/0", "above_valence_band_eV": 0.69, "below_conduction_band_eV": 0.02, "kind": "shallow donor"}], "formation_energy_with_fermi_level_at_valence_band_top_eV": {"+3": 1.17, "+2": 1.09, "+1": 1.12, "0": 1.81}, "formation_energy_with_fermi_level_in_mid_gap_eV": 1.48, "growth_for_these_energies": {"favours_the_defect": "most", "chemical_potentials_from_elements_at_0_K_eV": {"Sn": -0.35, "Cu": 0.0}, "in_equilibrium_with": ["the phases into which the crystal would decompose, in its place", "solid CdTe from the Materials Project", "solid SnTe from the Materials Project"]}, "unpaired_electrons": {"+2": 1, "+1": 0}}, "ground_state": {"method": "r²SCAN+rVV10", "program": "our DFT code", "energy_above_hull_meV_per_atom": 12, "magnetic_order": "none"}, "notes_on_the_results": {"notes": ["Charges from +3 to +1 were calculated, in a supercell of 48 atoms whose images lie 11.6 Å apart. There, at one mean-value k-point, away from Γ, VASP relaxed ten defect structures with PBEsol, and then, with r²SCAN+rVV10, the best at each charge that the defect held. A relaxation stops, often at its first step in the second functional, once it is predicted to gain under 4 meV more in the first or 8 meV in the second, and that gain is counted. One that runs out of steps may have up to 50 meV left. The size correction (after Kumagai and Oba) uses a static permittivity of 12.9 to 13.7 by axis, from our DFT code's perturbation theory with r²SCAN. That functional gives this crystal a direct gap of only 0.21 eV, so the permittivity is a rough one, from a coarse k-mesh that avoids the points of high symmetry.", "Aligned by the mean electrostatic potential, HSE06's valence-band top lies 0.39 eV below r²SCAN+rVV10's, and its conduction-band bottom 0.12 eV above r²SCAN+rVV10's, whose gap is 0.19 eV with the supercell's settings. Spin–orbit coupling is left out, and may narrow that gap by up to a few tenths of an eV. Unless it is said below, a deep level stays put while those edges move, so its depth changes by that edge's shift.", "The level (+1/0) is shallow: no supercell had that charge, and a hydrogen-like model with a calculated band mass of 0.21 free-electron masses binds it by roughly 0.016 eV.", "At a charge of +2, with one unpaired electron and 73% of the atoms' spin on one Sn and four Te, it has 4 Te at 2.91 to 2.94 Å, where Cu had 4 Te at 2.57 Å. At a charge of +1, it has 3 Te at 2.88 to 2.98 Å, 1 Cu at 2.94 Å, 1 Cd at 3.18 Å and 1 Sn at 3.33 Å, where Cu had 4 Te at 2.57 Å (of which 1 Te is now 4.24 Å away), and lies 1.9 Å off the site.", "These energies put the crystal 12 meV per atom above its competing phases of other formulas, which is within the functional's error, so it is taken as level with them, which narrows the chemical potentials' range or fixes them.", "No run was made at a charge of 0, so a deeper state there isn't ruled out. No run was made at a negative charge, since the search stops where PBEsol shows no level of the defect's own for more electrons, so such a state isn't ruled out. That near the valence-band top, and at so high a charge, (+2/+1) may not lie in the gap at all, given the error of the correction for the cell's size. Not every starting structure settled in the search for a distortion that traps an electron at a charge of +3, so a lower state at a charge of +2 may have been missed.", "These further numbers aren't settled. At a charge of +2 the search for a trapped electron found one that is bound by 0.74 eV, but its level reached the gap's other edge, where this method can't follow it.", "At a charge of +3, where it isn't stable, the last carriers may be the band's own, which only so small a cell holds near the defect. The level (+2/+1) lies inside r²SCAN's own valence band, and would leave the gap if it moved with that edge to HSE06's. Only the nearest neighbours are listed, so longer bonds may be left out."]}, "run_times": {"this_property": ["Our DFT code, r²SCAN single point, 2 runs (8 atoms): 9 s (36 k-points) and 13 s (144 k-points) on 4 vCPUs (AMD EPYC).", "Our DFT code, r²SCAN single point with band energies, 4 runs (8 atoms): from 9 s (5×5×5 k-mesh, bands at 3 k-points) to 23 s (5×5×5 k-mesh, bands at 61 k-points) on 4 vCPUs (AMD EPYC), summing to 54 s.", "Our DFT code, HSE06 single point with band energies, 2 runs (8 atoms, 75 k-points): 79 s (bands at 2 k-points) and 1.8 min (bands at 3 k-points) on 16 vCPUs (AMD EPYC).", "Our DFT code, HSE06 single point (8 atoms, 75 k-points): 40 s on 16 vCPUs (AMD EPYC).", "Our DFT code, r²SCAN DFPT permittivity and Born charges with their ground state (8 atoms, 32 k-points): 8.8 min on 4 vCPUs (AMD EPYC).", "Our DFT code, r²SCAN DFPT Γ-point phonons with their ground state (8 atoms, 32 k-points): 29 min on 4 vCPUs (AMD EPYC).", "pydefect, finite-size charge corrections, 19 runs: 2 to 4 s each on 4 vCPUs (AMD EPYC), summing to 50 s.", "Its runs, timed or not, include those on the perfect crystal, and any on an element, but not those behind its hull of competing phases."]}}